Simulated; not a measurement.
{"formula": "Li2Ti2NiPdGa2", "space_group": "P-4m2", "property": "effective masses", "method": {"name": "r²SCAN without spin–orbit coupling or phonons, as the bare bands' conductivity masses, averaged over each edge's carriers at 300 K", "program": "The DFT code and BoltzTraP2 26.3.1", "known_error": "We have no test on the edges of a gap that may lie between d levels, whose masses depend strongly on the functional."}, "notes": ["A carrier's mass is the harmonic mean over directions.", "The distance to the next band is the least at one k-point, among the states within 0.1 eV of the edge.", "Coordinates of k are in the reciprocal axes of the conventional cell.", "The remaining notes are on the crystal's structure and ground state.", "In an intermetallic compound, boride, carbide or silicide of a transition metal, the gap in r²SCAN can be too wide as well as too narrow."], "values": {"electron_mass_mₑ": 1.8, "electron_masses_by_direction_mₑ": {"in the ab plane": 2.5, "along c": 1.1}, "electron_density_of_states_mass_mₑ": 1.9, "effective_density_of_conduction_states_at_300_K_per_cm3": 6.4e+19, "conduction_bottom_at": "M", "distance_to_the_next_conduction_band_eV": 0.31, "hole_mass_mₑ": 1.3, "hole_masses_by_direction_mₑ": {"in the ab plane": 1.2, "along c": 1.6}, "hole_density_of_states_mass_mₑ": 3.6, "effective_density_of_valence_states_at_300_K_per_cm3": 1.7e+20, "valence_top_at": "near k = (0.32, 0, 0)", "distance_to_the_next_valence_band_eV": 0.27}, "structure": {"cell": {"a": 4.21, "c": 6.022}, "sites": [["Li", "1a", 0, 0, 0], ["Li", "1c", 0.5, 0.5, 0.5], ["Ti", "2g", 0, 0.5, 0.2376], ["Ni", "1b", 0.5, 0.5, 0], ["Pd", "1d", 0, 0, 0.5], ["Ga", "2g", 0, 0.5, 0.7596]], "relaxed_in": "r²SCAN", "starting_structure": "a calculated one from the Open Quantum Materials Database"}, "ground_state": {"method": "r²SCAN", "program": "dft", "energy_above_hull_meV_per_atom": 5, "magnetic_order": "none"}, "run_times": {"this_property": ["r²SCAN single point with band energies, 4 runs (8 atoms, 216 k-points): from 12 s (bands at 1 k-point) to 24 s (bands at 257 k-points) on 4 vCPUs (Intel Xeon), summing to 66 s.", "r²SCAN single point with band energies, 3 runs (8 atoms, 216 k-points): from 14 s (bands at 281 k-points) to 17 s (bands at 320 k-points) on 16 vCPUs (Intel Xeon), summing to 45 s.", "BoltzTraP2, band interpolation and Boltzmann transport (8 atoms, 6 bands, 585 irreducible k-points): 29 s on 4 vCPUs (AMD EPYC).", "Together these used 18 vCPU-minutes."]}}